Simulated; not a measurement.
{"formula": "GdAlO3", "space_group": "Pm-3m", "property": "band gap and magnetic moments under pressure", "method": {"name": "r²SCAN, from cells of slightly less and more volume with the shape and atoms relaxed, at 0 K", "program": "dft", "known_error": "In our tests of r²SCAN on nine mostly stiff crystals without moments, the gap's dE/d ln V was on average 1.0 eV from the measured one and its dE/dP 7 meV per GPa, though a soft crystal's error per GPa can be many times that, and those tests say nothing of a magnet's slopes."}, "notes": ["The remaining notes are on the crystal's structure and ground state.", "The gap in r²SCAN is typically 20 to 30% too narrow, by our tests.", "r²SCAN can choose the wrong magnetic order, or give one to a crystal that really has none."], "structure": {"cell": {"a": 3.705}, "sites": [["Gd", "1a", 0, 0, 0], ["Al", "1b", 0.5, 0.5, 0.5], ["O", "3c", 0, 0.5, 0.5]], "relaxed_in": "r²SCAN", "starting_structure": "a calculated one from the Materials Project"}, "values": {"gap_slope_with_pressure_meV_per_GPa": 18.4, "gap_slope_with_log_volume_eV": -4.07, "least_direct_gap_slope_with_log_volume_eV": -3.73, "log_moment_slope_with_log_volume": 0.02, "hydrostatic_bulk_modulus_GPa": 222}, "measured": ["Measured on GdAlO3 (orthorhombic perovskite, Pnma): bulk modulus 191 GPa (single crystal, single-crystal XRD).", "Measured on GdAlO3 (perovskite, Pnma): bulk modulus 203 GPa (isotropic aggregate).", "Measured on GdAlO3 (perovskite, Pnma): bulk modulus 203 GPa (adiabatic aggregate value)."], "ground_state": {"method": "r²SCAN", "program": "dft", "energy_above_hull_meV_per_atom": 70, "band_gap_eV": 3.42, "magnetic_order": "antiferromagnetic"}, "notes_on_the_results": {"notes": ["With 2% less and more volume (steps of 0.02 in ln V), and the shape and atoms relaxed, in the same magnetic order, the pressure changes by +4.62 and −4.25 GPa, which is a bulk modulus of 222 GPa.", "The r²SCAN gap changes by +81 meV when squeezed and by −82 meV when stretched, so dE/d ln V is −4.07 eV and dE/dP is 18.4 meV per GPa.", "The least direct gap changes by +72 meV when squeezed and by −77 meV when stretched, so its dE/d ln V is −3.73 eV and its dE/dP is 16.8 meV per GPa.", "The integral of the spin density's size, which is 1.41 μB per atom, changes by −0.04% when squeezed and by +0.03% when stretched, so d ln m/d ln V is 0.02.", "The remaining notes are on the crystal's structure and ground state.", "The crystal lies 70 meV per atom above another structure of this formula, a measured one (COD 2014561) in space group Pnma."]}, "run_times": {"this_property": ["r²SCAN relaxation in a fixed cell, 2 runs (10 atoms, 7×7×7 k-mesh, spin-polarised, 1 step): 5 to 6 s each on 16 vCPUs (AMD EPYC).", "r²SCAN relaxation in a fixed cell (10 atoms, 7×7×7 k-mesh, spin-polarised, 1 step): 8 s on 4 vCPUs (AMD EPYC).", "r²SCAN single point with band energies, 3 runs (10 atoms, 7×7×7 k-mesh, bands at 22 k-points, spin-polarised): 8 to 9 s each on 4 vCPUs (AMD EPYC), summing to 25 s.", "Together these used 5.1 vCPU-minutes."]}}